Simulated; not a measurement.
{"formula": "C11H17NO", "space_group": "C2", "property": "electric field gradients and quadrupole couplings", "method": {"name": "r²SCAN+rVV10", "program": "dft", "known_error": "In our tests on 74 crystals, 83 quadrupole couplings of various elements lay typically 10% from the measured ones, and within 25% four times in five, though small ones can be far off."}, "notes": ["The gradients are for atoms at rest. Vzz is the tensor's principal value of largest size. A coupling is the size of eQVzz/h, for the isotope's tabulated quadrupole moment Q (Stone, IAEA, INDC(NDS)-0833, 2021). A site's number counts its element's sites in the structure's order.", "Our tests had no ²H, and no ¹⁴N in a molecule. Where water or a CH₃, NH₃ or NH₄ group turns, a measured coupling is an average, and can be far smaller.", "The remaining notes are on the crystal's structure and ground state.", "In a crystal of molecules, the gap in r²SCAN+rVV10 was typically 35 to 45% narrower than by G₀W₀ in our tests."], "caution": "Some of these results are doubtful; see the notes after them.", "structure": {"cell": {"a": 16.202, "b": 5.903, "c": 11.077, "beta": 111.15}, "sites": [["C", "4c", 0.0725, 0, 0.3614], ["C", "4c", 0.0869, 0.6193, 0.4375], ["C", "4c", 0.0936, 0.619, 0.1761], ["C", "4c", 0.117, 0.3113, 0.8587], ["C", "4c", 0.1223, 0.1255, 0.9386], ["C", "4c", 0.1572, 0.3042, 0.7671], ["C", "4c", 0.1625, 0.7409, 0.2893], ["C", "4c", 0.1676, 0.9327, 0.9254], ["C", "4c", 0.2027, 0.111, 0.7532], ["C", "4c", 0.2067, 0.9249, 0.8324], ["C", "4c", 0.2504, 0.6082, 0.343], ["H", "4c", 0.0088, 0.9644, 0.2837], ["H", "4c", 0.0216, 0.5772, 0.3652], ["H", "4c", 0.0328, 0.7185, 0.137], ["H", "4c", 0.0584, 0.0524, 0.4467], ["H", "4c", 0.0773, 0.6753, 0.5255], ["H", "4c", 0.0775, 0.4535, 0.2055], ["H", "4c", 0.0821, 0.4628, 0.8681], ["H", "4c", 0.0918, 0.132, 1.0112], ["H", "4c", 0.1056, 0.1392, 0.3326], ["H", "4c", 0.1187, 0.5911, 0.0983], ["H", "4c", 0.1281, 0.4686, 0.4583], ["H", "4c", 0.1538, 0.4509, 0.7063], ["H", "4c", 0.1742, 0.7882, 0.9886], ["H", "4c", 0.179, 0.9031, 0.2554], ["H", "4c", 0.2082, 0.1999, 0.5701], ["H", "4c", 0.2165, 0.8521, 0.537], ["H", "4c", 0.2419, 0.7747, 0.8219], ["O", "4c", 0.2358, 0.3849, 0.3769], ["N", "4c", 0.1308, 0.8022, 0.395]], "relaxed_in": "r²SCAN+rVV10", "starting_structure": "a measured one from the Crystallography Open Database"}, "values": {"sites": {"C1": {"Vzz_1e21_V_per_m2": 2.52, "asymmetry": 0.18}, "C2": {"Vzz_1e21_V_per_m2": 2.47, "asymmetry": 0.32}, "C3": {"Vzz_1e21_V_per_m2": 0.45, "asymmetry": 0.54}, "C4": {"Vzz_1e21_V_per_m2": 2.91, "asymmetry": 0.15}, "C5": {"Vzz_1e21_V_per_m2": 2.68, "asymmetry": 0.25}, "C6": {"Vzz_1e21_V_per_m2": 2.69, "asymmetry": 0.19}, "C7": {"Vzz_1e21_V_per_m2": 2.21, "asymmetry": 0.35}, "C8": {"Vzz_1e21_V_per_m2": 3.05, "asymmetry": 0.12}, "C9": {"Vzz_1e21_V_per_m2": 3.03, "asymmetry": 0.24}, "C10": {"Vzz_1e21_V_per_m2": 3.04, "asymmetry": 0.01}, "C11": {"Vzz_1e21_V_per_m2": 2.86, "asymmetry": 0.23}, "H1": {"Vzz_1e21_V_per_m2": 2.63, "asymmetry": 0.06, "isotope": "2H", "quadrupole_coupling_size_MHz": 0.182, "highest_NQR_line_MHz": 0.139}, "H2": {"Vzz_1e21_V_per_m2": 2.64, "asymmetry": 0.06, "isotope": "2H", "quadrupole_coupling_size_MHz": 0.182, "highest_NQR_line_MHz": 0.14}, "H3": {"Vzz_1e21_V_per_m2": 2.79, "asymmetry": 0.02, "isotope": "2H", "quadrupole_coupling_size_MHz": 0.193, "highest_NQR_line_MHz": 0.146}, "H4": {"Vzz_1e21_V_per_m2": 2.75, "asymmetry": 0.06, "isotope": "2H", "quadrupole_coupling_size_MHz": 0.19, "highest_NQR_line_MHz": 0.145}, "H5": {"Vzz_1e21_V_per_m2": 2.76, "asymmetry": 0.06, "isotope": "2H", "quadrupole_coupling_size_MHz": 0.191, "highest_NQR_line_MHz": 0.146}, "H6": {"Vzz_1e21_V_per_m2": 2.82, "asymmetry": 0.02, "isotope": "2H", "quadrupole_coupling_size_MHz": 0.195, "highest_NQR_line_MHz": 0.147}, "H7": {"Vzz_1e21_V_per_m2": 2.91, "asymmetry": 0.06, "isotope": "2H", "quadrupole_coupling_size_MHz": 0.201, "highest_NQR_line_MHz": 0.153}, "H8": {"Vzz_1e21_V_per_m2": 2.89, "asymmetry": 0.06, "isotope": "2H", "quadrupole_coupling_size_MHz": 0.2, "highest_NQR_line_MHz": 0.153}, "H9": {"Vzz_1e21_V_per_m2": 2.69, "asymmetry": 0.06, "isotope": "2H", "quadrupole_coupling_size_MHz": 0.186, "highest_NQR_line_MHz": 0.143}, "H10": {"Vzz_1e21_V_per_m2": 2.84, "asymmetry": 0.02, "isotope": "2H", "quadrupole_coupling_size_MHz": 0.196, "highest_NQR_line_MHz": 0.148}, "H11": {"Vzz_1e21_V_per_m2": 2.79, "asymmetry": 0.05, "isotope": "2H", "quadrupole_coupling_size_MHz": 0.193, "highest_NQR_line_MHz": 0.147}, "H12": {"Vzz_1e21_V_per_m2": 2.85, "asymmetry": 0.07, "isotope": "2H", "quadrupole_coupling_size_MHz": 0.197, "highest_NQR_line_MHz": 0.151}, "H13": {"Vzz_1e21_V_per_m2": 2.9, "asymmetry": 0.06, "isotope": "2H", "quadrupole_coupling_size_MHz": 0.2, "highest_NQR_line_MHz": 0.153}, "H14": {"Vzz_1e21_V_per_m2": 2.62, "asymmetry": 0.05, "isotope": "2H", "quadrupole_coupling_size_MHz": 0.181, "highest_NQR_line_MHz": 0.138}, "H15": {"Vzz_1e21_V_per_m2": 2.6, "asymmetry": 0.06, "isotope": "2H", "quadrupole_coupling_size_MHz": 0.18, "highest_NQR_line_MHz": 0.137}, "H16": {"Vzz_1e21_V_per_m2": 2.43, "asymmetry": 0.22, "isotope": "2H", "quadrupole_coupling_size_MHz": 0.168, "highest_NQR_line_MHz": 0.135}, "H17": {"Vzz_1e21_V_per_m2": 2.89, "asymmetry": 0.04, "isotope": "2H", "quadrupole_coupling_size_MHz": 0.2, "highest_NQR_line_MHz": 0.152}, "O": {"Vzz_1e21_V_per_m2": 16.0, "asymmetry": 0.93, "isotope": "17O", "quadrupole_coupling_size_MHz": 9.92, "highest_NQR_line_MHz": 2.65}, "N": {"Vzz_1e21_V_per_m2": -10.4, "asymmetry": 0.02, "Vzz_axis": "at 73° to its shortest bond (to C)", "isotope": "14N", "quadrupole_coupling_size_MHz": 5.15, "highest_NQR_line_MHz": 3.89}}}, "ground_state": {"method": "r²SCAN+rVV10", "program": "dft", "energy_above_hull_meV_per_atom": 135, "magnetic_order": "none"}, "notes_on_the_results": {"notes": ["Among the atoms of N, Vzz lies along 2 different directions.", "By Löwdin's projections, N's p orbital along the axis of Vzz holds 1.63 electrons, and the two across it 1.14 each on average. These counts move charge from anions to cations, so they compare only between sites with like neighbours, and to about 0.03 electron. In our tests such counts followed large changes of a gradient, but not always those of about 10%.", "Where the asymmetry is near 1, Vzz's sign and axis say little.", "The remaining notes are on the crystal's structure and ground state.", "Its volume ends 7% smaller than in the measured structure from which it began. The calculation leaves out thermal and zero-point expansion."]}, "run_times": {"this_property": ["r²SCAN+rVV10 single point with electric field gradients (60 atoms, 100 k-points): 24 s on 16 vCPUs (AMD EPYC).", "r²SCAN+rVV10 single point (60 atoms, 100 k-points): 38 s on 16 vCPUs (AMD EPYC).", "Together these used 17 vCPU-minutes."]}}